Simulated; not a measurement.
{"formula": "Li2CaPuS4", "space_group": "I-4m2", "property": "effective masses", "method": {"name": "r²SCAN without spin–orbit coupling or phonons, as the bare bands' conductivity masses, averaged over each edge's carriers at 300 K", "program": "The DFT code and BoltzTraP2 26.3.1"}, "notes": ["A carrier's mass is the harmonic mean over directions.", "The distance to the next band is the least at one k-point, among the states within 0.1 eV of the edge.", "The masses are averaged over magnetic domains.", "The moments are held in their order, which a real crystal may have lost at 300 K. Another order, even of nearly the same energy, can halve or double a heavy mass.", "In reality an actinide's 5f bands are much changed by spin–orbit coupling and by correlation, which are left out, so the figures for any edge that is made of them are only a rough guide.", "The remaining notes are on the crystal's structure and ground state.", "A partly filled 5f shell has several states in r²SCAN, and a calculation can end in one that is up to 0.1 eV per atom above the lowest, with another gap and another ranking of the magnetic orders.", "r²SCAN puts the filled 5f levels of plutonium too high and the empty ones too low, so the real gap may be much wider than r²SCAN's.", "With spin–orbit coupling a gap in r²SCAN is usually too narrow, so it needn't be nearer the real one than the gap without.", "r²SCAN can choose the wrong magnetic order, or give one to a crystal that really has none."], "caution": "Some of these results are doubtful; see the notes after them.", "structure": {"cell": {"a": 5.475, "c": 11.168}, "sites": [["Li", "2a", 0, 0, 0], ["Li", "2c", 0, 0.5, 0.25], ["Ca", "2b", 0, 0, 0.5], ["Pu", "2d", 0, 0.5, 0.75], ["S", "4e", 0, 0, 0.2478], ["S", "4f", 0, 0.5, 0.5148]], "relaxed_in": "r²SCAN", "starting_structure": "a calculated one from the Alexandria database"}, "values": {"electron_mass_mₑ": 17, "electron_masses_by_direction_mₑ": {"in the ab plane": 21, "along c": 13}, "electron_density_of_states_mass_mₑ": 19, "effective_density_of_conduction_states_at_300_K_per_cm3": 2.2e+21, "distance_to_the_next_conduction_band_of_its_spin_eV": 0.0, "hole_mass_mₑ": 4.2, "hole_masses_by_direction_mₑ": {"in the ab plane": 6.0, "along c": 2.7}, "hole_density_of_states_mass_mₑ": 5.1, "effective_density_of_valence_states_at_300_K_per_cm3": 2.9e+20, "distance_to_the_next_valence_band_of_its_spin_eV": 0.0}, "ground_state": {"method": "r²SCAN", "program": "dft", "energy_above_hull_meV_per_atom": 30, "magnetic_order": "antiferromagnetic", "kind_of_order_is_decided_in_this_method": false}, "notes_on_the_results": {"notes": ["The magnetic cell is twice as large as the crystal's primitive cell. That folds the bands, so the next band can be the same one, brought from another wavevector.", "The remaining notes are on the crystal's structure and ground state.", "The ground state's moments on plutonium are the spins alone, without the orbital moments that spin–orbit coupling brings. The real moments on plutonium, and their order, may be quite different, or they may vanish.", "In its magnetic order, a distortion strains the crystal by up to 0.4%, which is averaged out in the structure that is given.", "Its orders lie further apart than couplings of spins could put them, mostly by their fillings of the 5f orbitals, so the order is in doubt."], "on_the_method": {"known_error": "We have no test on magnets or on bands as narrow as its electrons' and holes', whose masses depend strongly on the functional, and whose real carriers often hop as small polarons."}}, "run_times": {"this_property": ["r²SCAN single point with band energies, 5 runs (16 atoms, 128 k-points, spin-polarised): from 62 s (bands at 87 k-points) to 3.7 min (bands at 320 k-points) on 16 vCPUs (Intel Xeon), summing to 10 min.", "BoltzTraP2, band interpolation and Boltzmann transport (16 atoms, 16 bands, 324 irreducible k-points): 8 s on 4 vCPUs (AMD EPYC).", "Together these used 2.8 vCPU-hours."]}}